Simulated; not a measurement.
{"molecule": "nBuOH", "what": "The cross section and rate for the ionisation of 1-butanol by electrons, with its polarisability, in the gas", "formula": "C4H10O", "smiles": "CCCCO", "about": "Each species is calculated as one molecule in vacuum, in its lowest form found. Molecules are chosen to fill series, and some have never been made.", "series": ["The ions of the hydroxyl compounds ROH, in the gas"], "method": {"structure": "The lowest form found of the neutral, a singlet, from starts that the learned potential OrbMol-v2 proposed. It was relaxed in ωB97X-D3(BJ), in PySCF.", "cross_section": "The binary-encounter-Bethe (BEB) model of Kim and Rudd (Phys. Rev. A 50, 3954), a formula with no fitted constant, on the binding and kinetic energies of Hartree–Fock orbitals from PySCF 2.15.1. Those are in def2-TZVP. The level with the largest share (94%) of the orbital that ωB97X-D3(BJ)'s ion lacks is moved to ωB97M-V's vertical ionisation energy, as is any that lies above that, and the others keep Hartree–Fock's energies, which are often too deep. The rates depend strongly on those levels, so they're rougher than the peak. It's the total over all the ions that a collision gives, but leaves out excitation followed by autoionisation. Orbitals of like energies are listed together.", "on_G₀W₀'s_levels": "The same sum, on ωB97X-D3(BJ)'s orbitals in that basis, with their binding energies from PySCF's G₀W₀ (density-fitted, by analytic continuation), and with no level moved. Each estimates a band of the photoelectron spectrum, without spin–orbit coupling, though beyond about 20 eV a real band often breaks up into satellites. Levels that DFT puts deeper than 40 eV only keep DFT's energies, and are marked so. A level's make-up is Löwdin's, in the free atoms' orbitals.", "dipole_and_polarisability": "ωB97M-V without its VV10 term, in PySCF, with all electrons in x2c-TZVPPall and diffuse functions. The polarisability is the electronic part alone, from the dipole in small static fields."}, "checks_against_measurements": ["On 13 measured peak cross sections of main-group molecules (etchants, CO2 and halides of Si, Ga, Ge and Sn), BEB on Hartree–Fock's levels is off by a mean of 1.54 Å² (20.6%), and it misses the limits that were set beforehand (20% in values, 50% in their differences, and 85% of those with the right sign). Its mean signed error is -9.8%, and its largest is 3.71 Å². Its differences between related molecules are 38% off, and 10 of the 11 that are clearly not zero have the right sign. On those 13, BEB on G₀W₀'s levels is off by 22.7%, and misses the limits too. On 7 more (alcohols, oxides of nitrogen and C2H2), which are too few to judge, the two are off by 12.5% and 20.6%, or 16.1% and 19.5% with a rough value for SiMe4.", "The rates, and the cross sections away from the peak, aren't checked.", "On 240 measured photoelectron bands up to 20 eV, of 50 small closed-shell molecules with no metal (matched in order), G₀W₀ is off by a mean of 0.24 eV (1.6%) and at most 1.0 eV, which passes the limit of 3% that was set beforehand. On 58 measured first bands of closed shells, many with heavy atoms, G₀W₀ is off by a mean of 0.15 eV (1.3%) and at most 0.5 eV, which passes the limit of 3% that was set beforehand. Radicals' aren't checked.", "On 16 measured polarisabilities (of hydrides, halides, three metallocenes and OsO4), ωB97M-V is off by a mean of 0.31 Å³ (3.6%), which passes the limit of 6% that was set beforehand, as do its trends. Its mean signed error is -2.2%, and its largest is 0.93 Å³. Its differences between related molecules are 11% off, and 23 of the 23 that are clearly not zero have the right sign."], "vertical_ionisation_energy_eV": {"ωB97M-V": 10.39, "PBE0-D3(BJ)": 10.09, "r²SCAN-D4": 9.78, "B2GP-PLYP-D3(BJ)": 10.59, "CCSD(T)": 10.63}, "Hartree–Fock_orbitals_[binding_eV,kinetic_eV,electrons]": [[11.8, 46.5, 2, "moved to the ionisation energy"], [12.6, 34.9, 4], [12.9, 35.9, 2], [14.0, 37.7, 2], [14.3, 34.6, 2], [14.8, 39.3, 2], [16.1, 36.5, 2], [16.5, 28.5, 2], [17.2, 31.4, 2], [19.0, 41.0, 2], [21.2, 34.0, 2], [23.2, 38.6, 2], [26.4, 38.2, 2], [28.9, 36.2, 2], [36.8, 68.7, 2], [305.5, 435.9, 8], [559.2, 794.4, 2]], "BEB_cross_section_Å²": {"12 eV": 0.155, "15 eV": 1.04, "20 eV": 3.56, "30 eV": 7.68, "50 eV": 11.4, "70 eV": 12.3, "100 eV": 12.2, "200 eV": 9.89, "500 eV": 5.87, "1000 eV": 3.58}, "its_peak": {"eV": 80, "Å²": 12.4}, "BEB_rate_coefficient_for_Maxwellian_electrons_m³_per_s": {"kT = 2 eV": {"value": 1.6e-16, "with_the_methods'_highest_and_lowest_ionisation_energies": [1.4e-16, 1.9e-16]}, "kT = 3 eV": {"value": 1.6e-15, "with_the_methods'_highest_and_lowest_ionisation_energies": [1.5e-15, 1.8e-15]}, "kT = 5 eV": {"value": 1.2e-14, "with_the_methods'_highest_and_lowest_ionisation_energies": [1.2e-14, 1.3e-14]}, "kT = 10 eV": {"value": 7.5e-14, "with_the_methods'_highest_and_lowest_ionisation_energies": [7.4e-14, 7.7e-14]}}, "on_G₀W₀'s_levels": {"G₀W₀_levels_[binding_eV,kinetic_eV,electrons,make-up]": [[10.7, 54.7, 2, "66% O 2p"], [11.8, 38.9, 2, "50% C 2p, 31% H 1s"], [11.9, 34.5, 2, "59% C 2p, 34% H 1s"], [12.2, 34.2, 2, "59% C 2p, 32% H 1s"], [13.0, 42.3, 2, "48% C 2p, 28% O 2p"], [13.5, 34.8, 2, "52% C 2p, 31% H 1s"], [13.8, 36.7, 2, "51% C 2p, 26% H 1s"], [15.0, 34.8, 2, "66% C 2p"], [15.4, 28.7, 2, "60% C 2p, 27% H 1s"], [16.0, 29.3, 2, "60% C 2p, 24% H 1s"], [17.8, 40.1, 2, "39% O 2p, 34% C 2p"], [19.3, 34.8, 2, "33% H 1s, 31% C 2p"], [20.8, 39.9, 2, "39% C 2s, 31% H 1s"], [23.4, 39.3, 2, "49% C 2s, 25% H 1s"], [25.2, 37.1, 2, "62% C 2s, 23% H 1s"], [31.8, 68.7, 2, "63% O 2s"], [279.6, 435.5, 8, "99% C 1s", "DFT's"], [522.7, 793.8, 2, "100% O 1s", "DFT's"]], "BEB_cross_section_Å²": {"12 eV": 0.119, "15 eV": 1.35, "20 eV": 4.3, "30 eV": 8.86, "50 eV": 12.7, "70 eV": 13.7, "100 eV": 13.4, "200 eV": 10.8, "500 eV": 6.36, "1000 eV": 3.86}, "its_peak": {"eV": 77, "Å²": 13.7}, "BEB_rate_coefficient_for_Maxwellian_electrons_m³_per_s": {"kT = 2 eV": 1.9e-16, "kT = 3 eV": 1.9e-15, "kT = 5 eV": 1.5e-14, "kT = 10 eV": 8.7e-14}, "agreement": "Its first level, at 10.75 eV, is 3% above ωB97M-V's vertical ionisation energy. Its peak is 10% above that on Hartree–Fock's levels, and its rate at kT = 3 eV is 22% above theirs."}, "in_ωB97M-V": {"dipole_moment_D": 1.5, "mean_polarisability_Å³": 8.69}, "atoms_in_ωB97X-D3(BJ)_Å": "C 0.000 0.000 0.000; C 1.411 0.540 -0.228; C 2.496 -0.397 0.303; C 3.910 0.112 0.073; O 4.149 0.177 -1.330; H -0.139 -0.970 -0.506; H -0.765 0.692 -0.387; H -0.201 -0.155 1.073; H 1.516 1.526 0.260; H 1.580 0.710 -1.304; H 2.357 -0.555 1.387; H 2.399 -1.389 -0.174; H 4.636 -0.567 0.560; H 4.027 1.113 0.535; H 5.032 0.532 -1.474", "run_times": ["ωB97X-D3(BJ) relaxations of a neutral species, with its vibrations, and its single points in four functionals and with spin–orbit coupling, and its ions at that structure, its Hartree–Fock orbitals and its dipole in small fields, in PySCF (15 atoms): 374 s on 4 vCPUs (AMD EPYC).", "ωB97X-D3(BJ) single points of a neutral and its cation, with the neutral's Hartree–Fock orbitals and G0W0 levels, in PySCF (15 atoms): 41 s on 4 vCPUs (AMD EPYC)."]}